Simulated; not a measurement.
{"formula": "Na3BiO4", "space_group": "P2/c", "property": "electric field gradients and quadrupole couplings", "method": {"name": "r²SCAN", "program": "dft", "known_error": "In our tests on 74 crystals, 83 quadrupole couplings of various elements lay typically 10% from the measured ones, and within 25% four times in five, though small ones can be far off."}, "notes": ["The gradients are for atoms at rest. Vzz is the tensor's principal value of largest size. A coupling is the size of eQVzz/h, for the isotope's tabulated quadrupole moment Q (Stone, IAEA, INDC(NDS)-0833, 2021, and for Bi arXiv:2503.19488). A site's number counts its element's sites in the structure's order. The gradients are calculated with harder PAW data than usual, which can change the gradients at elements other than Bi by about a tenth.", "Spin–orbit coupling is left out, which can move the gradients at and beside Bi. In our tests it moved some heavy elements' by next to nothing, and Bi's in Bi₂Se₃ by over half.", "The remaining notes are on the crystal's structure and ground state.", "The gap in r²SCAN is typically 20 to 30% too narrow, by our tests."], "caution": "Some of these results are doubtful; see the notes after them.", "structure": {"cell": {"a": 5.839, "b": 6.676, "c": 5.652, "beta": 109.81}, "sites": [["Na", "2e", 0, 0.1023, 0.25], ["Na", "2e", 0, 0.6292, 0.25], ["Na", "2f", 0.5, 0.8816, 0.25], ["Bi", "2f", 0.5, 0.363, 0.25], ["O", "4g", 0.2646, 0.1538, 0.0315], ["O", "4g", 0.2913, 0.3989, 0.5012]], "relaxed_in": "r²SCAN", "starting_structure": "a measured one from the Crystallography Open Database"}, "values": {"sites": {"Na1": {"Vzz_1e21_V_per_m2": -2.18, "asymmetry": 0.09, "isotope": "23Na", "quadrupole_coupling_size_MHz": 5.48, "highest_NQR_line_MHz": 2.75}, "Na2": {"Vzz_1e21_V_per_m2": 1.65, "asymmetry": 0.83, "isotope": "23Na", "quadrupole_coupling_size_MHz": 4.14, "highest_NQR_line_MHz": 2.3}, "Na3": {"Vzz_1e21_V_per_m2": -0.75, "asymmetry": 0.5, "isotope": "23Na", "quadrupole_coupling_size_MHz": 1.88, "highest_NQR_line_MHz": 0.979}, "Bi": {"Vzz_1e21_V_per_m2": 19.6, "asymmetry": 0.51, "Vzz_axis": "towards a neighbouring O", "isotope": "209Bi", "quadrupole_coupling_size_MHz": 200, "highest_NQR_line_MHz": 32.6}, "O1": {"Vzz_1e21_V_per_m2": 13.2, "asymmetry": 0.09, "isotope": "17O", "quadrupole_coupling_size_MHz": 8.2, "highest_NQR_line_MHz": 2.46}, "O2": {"Vzz_1e21_V_per_m2": -9.11, "asymmetry": 0.78, "isotope": "17O", "quadrupole_coupling_size_MHz": 5.64, "highest_NQR_line_MHz": 1.55}}}, "ground_state": {"method": "r²SCAN", "program": "dft", "energy_above_hull_meV_per_atom": 0, "magnetic_order": "none"}, "notes_on_the_results": {"notes": ["By Löwdin's projections, Bi's p orbital along the axis of Vzz holds 0.59 electrons, and the two across it 0.60 each on average. These counts move charge from anions to cations, so they compare only between sites with like neighbours, and to about 0.03 electron. In our tests an imbalance of under 0.2 electron followed the gradient poorly.", "Where the asymmetry is near 1, Vzz's sign and axis say little.", "The remaining notes are on the crystal's structure and ground state.", "Learned potentials relaxed some other structures of this formula and put them higher, and DFT didn't calculate them, so one may still be lower."]}, "run_times": {"this_property": ["r²SCAN single point with electric field gradients (16 atoms, 192 k-points, 800 eV cutoff): 14 s on 16 vCPUs (AMD EPYC).", "r²SCAN single point (16 atoms, 192 k-points): 8 s on 16 vCPUs (AMD EPYC).", "Together these used 5.9 vCPU-minutes."]}}